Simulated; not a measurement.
{"formula": "CdSiSb2", "space_group": "I-42d", "property": "self-trapping of a carrier as a small polaron", "of": {"carrier": "electron"}, "method": {"name": "r²SCAN+rVV10 supercell at one k-point, searched from several distortions in PBEsol, with the carrier's self-interaction avoided by taking its energy from an orbital of the distorted, neutral cell and its forces from a run with a twentieth of it", "program": "VASP 6.6.1, with our DFT code for the permittivities", "known_error": "In 34 cases in oxides and halides, of which only three were free holes, it agreed with measurement on whether a carrier traps itself."}, "notes": ["A starting distortion around a single atom was calculated for Si and Cd, and for no other element.", "The values leave out spin–orbit coupling.", "The remaining notes are on the crystal's structure and ground state.", "Without spin–orbit coupling, a narrow gap in r²SCAN+rVV10 of a compound of Sb, Te, Hg or Tl can be too wide as well as too narrow.", "With spin–orbit coupling a gap in r²SCAN+rVV10 is usually too narrow, so it needn't be nearer the real one than the gap without."], "structure": {"cell": {"a": 6.318, "c": 11.984}, "sites": [["Cd", "4a", 0, 0, 0], ["Si", "4b", 0, 0, 0.5], ["Sb", "8d", 0.2788, 0.25, 0.125]], "relaxed_in": "r²SCAN+rVV10", "starting_structure": "a calculated one from the Alexandria database"}, "values": {"trapping_energy_eV": 0.0}, "ground_state": {"method": "r²SCAN+rVV10", "program": "our DFT code", "energy_above_hull_meV_per_atom": 79, "magnetic_order": "none"}, "notes_on_the_results": {"notes": ["The supercell has 48 atoms, and its images lie 11.6 Å apart. In that cell, at one mean-value k-point, away from Γ, VASP relaxed two starting distortions with PBEsol, in which none bound the electron, and then the likeliest of them with r²SCAN+rVV10. In r²SCAN+rVV10, at that k-point, the undistorted cell's lowest empty orbital is 57% on Sb, 34% on Si and 10% on Cd, counting only what lies within spheres about the atoms, which would miss much of it if it is s-like.", "No self-trapped electron was found. From the likeliest starting structure it spread too far to count as localised in both functionals, even when the forces that it exerts on the atoms were artificially increased. So the trapping energy is given as 0. A large polaron, wider than the cell, isn't ruled out."]}, "run_times": {"this_property": ["Our DFT code, r²SCAN single point, 2 runs (8 atoms): 6 s (36 k-points) and 9 s (200 k-points) on 4 vCPUs (AMD EPYC).", "Our DFT code, r²SCAN single point with band energies, 2 runs (8 atoms, 5×5×5 k-mesh): 9 s (bands at 3 k-points) and 19 s (bands at 61 k-points) on 4 vCPUs (AMD EPYC).", "Our DFT code, r²SCAN DFPT Γ-point phonons, permittivity and Born charges with their ground state (8 atoms, 200 k-points, further k-points of its own for the field's response): 1.9 min on 16 vCPUs (Intel Xeon)."]}}